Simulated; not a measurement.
{"formula": "LaNiSn", "space_group": "Pnma", "property": "Bader charges", "method": {"name": "r²SCAN, with Bader's analysis of the density", "program": "our DFT code", "known_error": "In our tests on over 100 crystals, our DFT code's and VASP's mean charges of an element differed by 0.01 e in the median, and by about 0.3 e at most, in perchlorates, where our DFT code's match a calculation with all the electrons."}, "notes": ["A Bader charge is not an oxidation state: in a salt it's usually smaller, and in an alloy it also counts how the atoms share the space.", "Our own script averages the atoms' charges, and gives any maximum of the density on a bond between two like atoms of a non-metal or metalloid to those atoms.", "Electrons between the atoms, as in an electride, count as an atom's unless the density has a maximum there.", "The values leave out spin–orbit coupling."], "structure": {"cell": {"a": 7.856, "b": 4.747, "c": 7.216}, "sites": [["La", "4c", 0.0355, 0.25, 0.1859], ["Ni", "4c", 0.3293, 0.25, 0.9262], ["Sn", "4c", 0.1782, 0.25, 0.6045]], "relaxed_in": "r²SCAN", "starting_structure": "a calculated one from the Materials Project"}, "values": {"mean_charges_e": {"La": 1.32, "Ni": -0.7, "Sn": -0.62}, "mean_basin_volumes_Å3": {"La": 23.0, "Ni": 18.0, "Sn": 26.3}}, "ground_state": {"method": "r²SCAN", "program": "our DFT code", "energy_above_hull_meV_per_atom": 3, "magnetic_order": "none"}, "run_times": {"this_property": ["Our DFT code, r²SCAN single point with Bader charges (12 atoms, 350 k-points): 14 s on 16 vCPUs (AMD EPYC)."]}}